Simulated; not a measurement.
{"formula": "CrSn2F6", "space_group": "P-1", "property": "magnetocrystalline anisotropy and orbital moments", "method": {"name": "r²SCAN with spin–orbit coupling, in the projected form, by second variation", "program": "dft", "known_error": "Our tests hardly cover such a crystal, and so don't give its error. r²SCAN has no unique form for spins that can tilt. On 60 random magnets with small cells, in the DFT code but with older PAW data and coarser k-meshes, the spin–orbit part in its multicollinear form, which we trust less, differed from the projected form's by a median of 21%, and had the other sign for 6. In the projected form, second variation came within 10% of self-consistent runs for 56 of the 58 of those that had both."}, "notes": ["These values belong to the calculated collinear order, which may well not be the real one, and another order would have others.", "Spin–orbit coupling is added to the collinear state by second variation. In r²SCAN the spin moments within atomic spheres are Cr ±2.99 μB. This calculation leaves out the U, so its moments and gap differ from the ground state's. Without spin–orbit coupling, and on a rough k-mesh, the gap is about 2.6 eV.", "None of the insulators with first-row d³ or high-spin d⁵ ions that we set against measurement had a measured anisotropy over 0.3 meV per magnetic atom. Where the calculated one was larger, PBE and r²SCAN have differed by as much as a factor of two or three.", "The anisotropy is for 0 K, and includes the dipolar energy. We haven't tested the orbital moments against measurements.", "The remaining notes are on the crystal's structure and ground state.", "In our tests on five chlorides and bromides, the gap in r²SCAN with a U was up to 1.5 eV too narrow. We have tested no fluoride, whose gap may be several eV too narrow.", "r²SCAN+U+rVV10 can choose the wrong magnetic order, or give one to a crystal that really has none."], "caution": "Some of these results are doubtful; see the notes after them.", "structure": {"cell": {"a": 4.333, "b": 5.299, "c": 6.578, "alpha": 111.66, "beta": 98.27, "gamma": 91.94}, "sites": [["Cr", "1a", 0, 0, 0], ["Sn", "2i", 0.3865, 0.3245, 0.6703], ["F", "2i", 0.2232, 0.3261, 0.2355], ["F", "2i", 0.303, 0.7743, 0.0847], ["F", "2i", 0.2857, 0.8573, 0.5387]], "relaxed_in": "r²SCAN+U+rVV10 (U = 1 eV on Cr)", "starting_structure": "a calculated one from the Alexandria database"}, "values": {"anisotropy_constant_MJ_per_m3": 0.43, "anisotropy_energy_meV_per_magnetic_atom": 0.37, "easy_axis": "[1 0.10 −0.86]", "hard_axis": "[1 −0.08 0.50]", "direction_is_clear_of_the_known_error": null, "orbital_moments_μB": {"spins along [1 0.10 −0.86]": {"Cr": -0.033}, "spins along [0.14 1 0.38]": {"Cr": -0.012}}}, "ground_state": {"method": "r²SCAN+U+rVV10", "program": "dft", "energy_above_hull_meV_per_atom": 110, "magnetic_order": "antiferromagnetic", "kind_of_order_is_decided_in_this_method": false}, "notes_on_the_results": {"notes": ["In the calculated order, spins are opposed in all of the Cr–Cr pairs at 4.33 Å and in all at 5.30 Å. The real crystal's pattern can be another.", "These values may be far off, even in sign, since it is an insulator whose Cr has 4 of one spin's d orbitals, and none of the other's, over 80% full.", "The easiest direction comes out as [1 0.10 −0.86]. Spins along [0.14 1 0.38] cost 0.373 meV per magnetic atom more, and along [1 −0.08 0.50], the hardest, 0.404. The barrier between the first two is K = 0.43 MJ/m³.", "In meV per magnetic atom, the energy along [0.14 1 0.38] less that along [1 0.10 −0.86] is made of +0.389 from spin–orbit coupling in second variation and −0.016 from the dipolar fields between the atoms (without a sample's shape). Half the change in each element's spin–orbit energy is Cr +0.394, Sn +0.000, F −0.004. That splits what two elements cause together equally between them, and would add up to the first part if second order were exact.", "Orbital moments are means over a site's atoms, projected on orthogonalised (Löwdin) atomic orbitals, in second variation, and positive where parallel to the atom's spin.", "The dipolar part is summed over the spin density of the run without spin–orbit coupling. It leaves out each atom's field on itself, taking an atom to be all the points that lie nearest to it. With touching spheres as the atoms, it would be +0.033 meV per magnetic atom, in place of −0.016.", "In its projected form, r²SCAN sees the spin density only along the direction that is being tested, so a tilt of the spins away from that direction has no exchange field.", "The finest k-mesh has 288 points, with a smearing of 0.05 eV. The directions are compared by their free energies at that smearing. The PAW data and the cutoff, of 627 eV, are the defaults of the DFT code.", "The remaining notes are on the crystal's structure and ground state.", "Started from a learned potential's guess instead, DFT relaxes the crystal into another form, with space group P-1 and 15.39 Å³ per atom, which is 16 meV per atom lower, and which the energy above the hull doesn't count."]}, "run_times": {"this_property": ["r²SCAN single point (18 atoms, 36 k-points, spin-polarised): 16 s on 4 vCPUs (Intel Xeon).", "NumPy and SciPy, dipolar sum over the spin density: 10 s on 4 vCPUs (Intel Xeon).", "r²SCAN single point with force-theorem magnetic anisotropy, continued from the converged state (18 atoms, 36 k-points, 288-point k-mesh for the non-self-consistent bands, spin-polarised): 4.1 min on 4 vCPUs (Intel Xeon).", "Together these used 18 vCPU-minutes."]}}